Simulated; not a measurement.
{"subject": "a clean grain boundary", "material": "Rh (fcc)", "boundary": "Σ21 (111) twist boundary", "method": "Plane-wave PAW DFT in our DFT code, at 0 K, without vibrations or spin–orbit coupling. The cell is a periodic bicrystal of 91 atoms, with two equivalent boundaries about 14 Å apart. r²SCAN relaxed its atoms (to 0.01 eV/Å, from a shaken start in place of the program's test for saddles) and its third vector, with the other two held at r²SCAN's bulk lattice. The boundary's energy is the bicrystal's excess over the perfect crystal, on the same k-points in the plane. The work of separation is the energy to part one boundary into two faces in the same repeat, so it has no plastic work and no larger reconstruction. The faces are as the cut leaves them, and may keep part of the boundary. r²SCAN relaxed the faces on a coarser mesh, and their energy is on the bicrystal's. The values in PBEsol and RPBE are single points on r²SCAN's structures, scaled evenly to each method's own bulk volume. The bicrystal's mesh has 72 k-points, a Gaussian smearing of 0.15 eV is extrapolated to none, and the smooth cutoff's middle is 450 eV in r²SCAN, 450 eV in PBEsol and 450 eV in RPBE. The search for lower electronic states was on for these energies.", "search": "Potentials only proposed the structures. 1,277 trials, many with annealing, varied the grains' slide and the boundary's number of atoms, in repeats of up to 2 coincidence cells. Most ran on the learned potential NEP89, and the learned potential PET-MAD ranked the best. The first two searches, which were independent, ended on the same energy. r²SCAN relaxed 5 candidates, and this is the lowest that ended soundly, or the simplest within 0.003 J/m² plus 0.7% of it. The cut is the weakest that the potential found among 78 flat and wavy ones.", "lab_check": "This sort missed its lab check, of clean boundaries in metals. The median of three of our higher-energy boundaries stood for a polycrystal. The energies were measured hot, and ours are at 0 K. Works of separation are unchecked.", "our_tests": "These are of samples from all our crystals. Of 62 boundaries searched again, about three times as long and from other seeds, 4 fell by 3 to 5% in energy and no other by over 1%. In 30, grains 1.7 times as thick changed the energy by 1.3% on average (at most 6.5%), and the excess volume by 0.03 Å (10% of its mean). Relaxing 13 again, with no symmetry and the program's own tolerances and test for saddles, left 12 within 0.5%, while one grain of the other transformed. On six, VASP's r²SCAN was within 3% of our DFT code's in the work of separation, and in the energy within 4%, or 0.003 J/m² for a twin of 0.02.", "geometry": {"disorientation_deg": 21.8, "lower_grain's_directions": {"x": "[5-4-1]", "y": "[12-3]"}, "r²SCAN_lattice_constants_A": [3.801, 3.801, 3.801], "in_series": ["twist on (111), at 21.8° (the twist angle)"]}, "boundary_energy_J_m2": {"r²SCAN": 0.679, "PBEsol": 0.74, "RPBE": 0.608}, "work_of_separation_J_m2": {"r²SCAN": 3.87, "PBEsol": 4.19, "RPBE": 3.06}, "agreement": "The methods agree on the sign of the boundary's energy, and span 19% of r²SCAN's value. The methods agree on the sign of the work of separation, and span 29% of r²SCAN's value.", "r²SCAN_form": {"about": "A bond joins atoms within 3.24 Å. An atom is disturbed if its nearest shells, of twelve or more atoms, lie, as a root mean square, over a tenth of the shortest bond from their places in either grain. A hole's radius is the distance from its middle to the nearest nucleus. Counts are for one boundary.", "excess_volume_A3_per_A2": 0.1, "repeat_in_coincidence_cells": 1, "repeat's_area_A2": 43.8, "the_boundary's_plane_is": "no mirror or glide plane", "disturbed_atoms_per_nm2": 32.0, "net_bonds_missing_per_nm2": 6.9, "bonds_cut_in_separation_per_nm2": 41.1, "shortest_distances_A": {"bicrystal": {"Rh–Rh": 2.45}, "bulk": {"Rh–Rh": 2.69}}, "roomiest_hole's_radius_A": {"bicrystal": 1.9, "bulk": 1.9}}, "r²SCAN_sites": {"about": "The 7 most disturbed of the boundary's unlike sites, and then the bulk's.", "columns": ["element", "height_over_the_boundary_A", "in_each_repeat", "bonds", "shortest_bond_A", "mean_bond_A", "voronoi_volume_A3", "bader_charge_e"], "rows": [["Rh", 1.22, 2, 10, 2.45, 2.65, 14.2, 0.02], ["Rh", 1.18, 2, 11, 2.56, 2.68, 14.1, -0.01], ["Rh", 1.13, 2, 12, 2.62, 2.72, 14.1, -0.03], ["Rh", 1.17, 2, 12, 2.54, 2.73, 14.2, -0.01], ["Rh", 1.19, 2, 12, 2.53, 2.74, 14.1, -0.01], ["Rh", 1.16, 2, 12, 2.59, 2.72, 14.0, -0.01], ["Rh", 1.11, 2, 12, 2.58, 2.71, 14.1, -0.02], ["Rh", "bulk", null, 12, 2.69, 2.69, 13.7, 0.0]]}, "r²SCAN_other_forms": [{"repeat_in_coincidence_cells": 1, "boundary_energy_J_m2": 0.8, "excess_volume_A3_per_A2": 0.1}], "r²SCAN_structure": {"about": "The relaxed bicrystal, in Cartesian Å. One boundary lies at z = 14.38, and the other at about -1.", "cell": [[6.158, 3.555, 0.0], [-6.158, 3.555, 0.0], [2.497, 1.689, 28.735]], "atoms": ["Rh -0.84 2.52 0.02", "Rh -3.49 3.06 0.05", "Rh 0.00 7.06 0.07", "Rh 0.89 4.61 0.09", "Rh 1.73 2.08 0.10", "Rh -1.80 5.06 0.10", "Rh 3.52 4.06 0.13", "Rh -0.59 4.06 2.24", "Rh -2.34 2.04 2.25", "Rh 0.29 1.51 2.25", "Rh 4.70 3.04 2.26", "Rh -3.24 4.57 2.27", "Rh 2.05 3.57 2.27", "Rh 1.18 6.10 2.27", "Rh 0.58 3.05 4.44", "Rh 4.99 4.57 4.44", "Rh 3.22 2.54 4.45", "Rh -2.05 3.56 4.45", "Rh -0.29 5.58 4.45", "Rh 2.35 5.08 4.46", "Rh -4.69 4.06 4.47", "Rh 3.52 4.06 6.64", "Rh -1.76 5.08 6.65", "Rh -0.88 2.54 6.65", "Rh 0.88 4.57 6.65", "Rh 0.00 7.11 6.65", "Rh 1.76 2.03 6.65", "Rh -3.52 3.05 6.65", "Rh 4.69 3.05 8.82", "Rh 3.81 5.58 8.84", "Rh 0.29 1.53 8.84", "Rh 2.05 3.55 8.85", "Rh -3.22 4.57 8.85", "Rh 1.17 6.10 8.85", "Rh -0.58 4.06 8.85", "Rh 4.97 4.56 11.02", "Rh 3.24 2.54 11.03", "Rh -2.05 3.54 11.03", "Rh -4.70 4.07 11.04", "Rh -0.29 5.60 11.04", "Rh 2.34 5.07 11.04", "Rh 0.59 3.05 11.05", "Rh 2.63 6.60 13.16", "Rh 1.80 2.05 13.20", "Rh -1.73 5.03 13.20", "Rh -0.89 2.50 13.21", "Rh 0.00 7.16 13.23", "Rh 3.49 4.05 13.24", "Rh 0.84 4.59 13.28", "Rh -0.66 3.69 15.49", "Rh 4.65 4.67 15.50", "Rh 2.01 4.13 15.54", "Rh -2.46 5.69 15.55", "Rh 0.25 6.13 15.56", "Rh 1.07 1.58 15.57", "Rh 2.86 6.69 15.60", "Rh 0.81 3.13 17.71", "Rh 4.34 6.18 17.72", "Rh -0.96 5.17 17.72", "Rh -3.60 4.66 17.72", "Rh 1.70 5.66 17.73", "Rh 3.46 3.65 17.73", "Rh 6.08 4.13 17.73", "Rh -2.13 4.15 19.91", "Rh 0.51 4.65 19.91", "Rh 2.27 2.63 19.91", "Rh 1.39 7.19 19.92", "Rh 5.80 5.67 19.92", "Rh 3.16 5.16 19.92", "Rh 4.92 3.13 19.93", "Rh -2.42 5.67 22.09", "Rh -0.66 3.64 22.11", "Rh 2.86 6.69 22.11", "Rh 7.26 5.17 22.11", "Rh 0.23 6.17 22.12", "Rh 1.99 4.15 22.12", "Rh 4.62 4.65 22.12", "Rh 2.58 8.22 24.29", "Rh -0.96 5.15 24.30", "Rh 0.80 3.14 24.30", "Rh 6.09 4.14 24.30", "Rh 3.46 3.63 24.31", "Rh 4.31 6.17 24.31", "Rh 1.69 5.67 24.32", "Rh 5.79 5.66 26.43", "Rh 1.43 7.22 26.46", "Rh 2.25 2.67 26.47", "Rh 4.96 3.11 26.48", "Rh 0.48 4.66 26.49", "Rh 4.01 7.68 26.52", "Rh 3.15 5.11 26.54"]}, "notes_on_the_results": {"doubts": ["In r²SCAN the cleaved cell is spin-polarised."]}, "run_times": ["search for the boundary's low forms, on the learned potential NEP89 (in LAMMPS) and the learned potential PET-MAD, 2 runs: 552 to 645 s each on 16 vCPUs (AMD EPYC).", "r²SCAN relaxation of the bulk, in our DFT code (1 atoms): 15 s on 16 vCPUs (AMD EPYC).", "r²SCAN relaxation of one form of the boundary, with single points of it and of the perfect crystal, in our DFT code, 5 runs (84 to 91 atoms): 646 to 1,052 s each on 16 vCPUs (AMD EPYC).", "r²SCAN single points of the bicrystal and the perfect crystal, in our DFT code, 2 runs (84 to 91 atoms): 1,294 to 1,688 s each on 16 vCPUs (AMD EPYC, Intel Xeon).", "search for the weakest cut, on the learned potential PET-MAD (91 atoms): 107 s on 16 vCPUs (AMD EPYC).", "r²SCAN relaxation and single point of the cleaved cell, in our DFT code (91 atoms): 3,052 s on 32 vCPUs (AMD EPYC).", "PBEsol relaxation of the bulk, in our DFT code (1 atoms): 12 s on 16 vCPUs (AMD EPYC).", "PBEsol single points of the bicrystal and the perfect crystal, in our DFT code (91 atoms): 1,144 s on 16 vCPUs (Intel Xeon).", "PBEsol single point of the cleaved cell, in our DFT code (91 atoms): 480 s on 32 vCPUs (AMD EPYC).", "RPBE relaxation of the bulk, in our DFT code (1 atoms): 13 s on 16 vCPUs (AMD EPYC).", "RPBE single points of the bicrystal and the perfect crystal, in our DFT code (91 atoms): 992 s on 16 vCPUs (AMD EPYC).", "RPBE single point of the cleaved cell, in our DFT code (91 atoms): 456 s on 32 vCPUs (AMD EPYC)."]}